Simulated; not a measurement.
{"formula": "YHfNi", "space_group": "P4/nmm", "property": "relaxed structure and formation energy", "method": {"name": "r²SCAN", "program": "dft", "known_error": "On alloys and other crystals with few anions or none in our tests, it missed measured formation enthalpies by 0.05 eV per atom and volumes by 1.5% on average. Its competing phases and elements may have used one too. Put on one zero, their energies agreed within 0.13 meV per atom in nine of ten, but about one magnetic run in fifty ended in another state."}, "notes": ["A learned potential took the relaxation's first steps, and DFT finished it. No distortion of lower symmetry was looked for, except any that an order of spins or orbitals brings, so the crystal may be unstable against one.", "The values with spin–orbit coupling rest on a further run, with no atom moved. All the others leave it out.", "The hull is built from a list of measured and predicted phases of these elements, in the same method. Most of those were relaxed by a learned potential and then loosely by DFT, which in a few left the potential's cell as it was.", "In our tests the cohesive energies of 22 transition metals missed by 0.4 eV per atom on average, and a compound carries its elements' errors in proportion.", "The states at the Fermi level are averaged over about 0.1 eV.", "The formation energy is relative to hcp Y (ferromagnetic in r²SCAN, unlike the real metal; the moments lower that metal by about 40 meV per Y atom), hcp Hf and ferromagnetic fcc Ni.", "Our list of phases has no other structure of this formula, so none was compared."], "structure": {"origin_choice": 2, "cell": {"a": 4.495, "c": 6.38}, "sites": [["Y", "2c", 0.25, 0.25, 0.3826], ["Hf", "2a", 0.75, 0.25, 0], ["Ni", "2c", 0.25, 0.25, 0.8046]], "relaxed_in": "r²SCAN", "before_relaxation": {"source": "a calculated one from the Alexandria database", "space_group": "P4/nmm", "origin_choice": 2, "cell": {"a": 4.506, "c": 6.441}, "sites": [["Y", "2c", 0.25, 0.25, 0.3811], ["Hf", "2a", 0.75, 0.25, 0], ["Ni", "2c", 0.25, 0.25, 0.8032]]}}, "values": {"formation_energy_eV_per_atom": -0.315, "energy_above_hull_meV_per_atom": 18, "cohesive_energy_eV_per_atom": 5.36, "band_gap_eV": 0.0, "states_at_fermi_level_per_eV_per_atom": 0.97, "unenhanced_sommerfeld_coefficient_mJ_per_K2_per_mol_of_atoms": 2.29, "density_g_per_cm3": 8.4, "volume_Å3_per_atom": 21.48, "magnetic_order": "none", "formation_energy_with_spin_orbit_eV_per_atom": -0.321, "band_gap_with_spin_orbit_eV": 0.0, "states_at_fermi_level_with_spin_orbit_per_eV_per_atom": 0.96, "dimensions_of_bonding": 3, "is_polar": false, "nearest_neighbours_Å": {"Hf–Ni": 2.57, "Y–Ni": 2.69}, "neighbours": {"Y": "5 Ni (1 at 2.69 and 4 at 3.40 Å), 4 Hf at 3.32 Å and 4 Y at 3.51 Å", "Hf": "4 Ni at 2.57 Å, 4 Hf at 3.18 Å and 4 Y at 3.32 Å [distorted cuboctahedron]", "Ni": "4 Hf at 2.57 Å and 5 Y (1 at 2.69 and 4 at 3.40 Å)"}, "lowest_mixture_of_other_formulas": [{"formula": "HfNi", "space_group": "Cmcm", "share_of_atoms": 0.667, "formation_energy_eV_per_atom": -0.5, "structure_is_from": "the Materials Project"}, {"formula": "Y", "share_of_atoms": 0.333}], "energy_above_that_mixture_meV_per_atom": 18}, "notes_on_the_results": {"notes": ["The relaxed crystal is itself among the listed phases, one from Alexandria.", "No lower state came from starting with parallel or opposed spins."]}, "run_times": {"relaxation_and_ground_state": ["The learned potential PET-OMat, first guess at the structure, which DFT may not use (6 atoms): 7 s on 4 vCPUs (Intel Xeon).", "r²SCAN single point, 16 runs: from 9 s (6 atoms, 256 k-points, light settings) to 44 s (12 atoms, 128 k-points, spin-polarised, light settings) on 4 vCPUs (AMD EPYC), summing to 5.9 min.", "r²SCAN relaxation (6 atoms, 294 k-points, 6 steps): 24 s on 4 vCPUs (AMD EPYC).", "r²SCAN single point with band energies (6 atoms, 360 k-points, bands at 186 k-points): 18 s on 4 vCPUs (AMD EPYC).", "r²SCAN single point with density of states (6 atoms, 245 k-points, 1,960-point k-mesh for the density of states): 13 s on 4 vCPUs (AMD EPYC).", "r²SCAN+SOC single point with density of states (6 atoms, 245 k-points, 1,960-point k-mesh for the density of states): 22 s on 16 vCPUs (AMD EPYC).", "Together these used 34 vCPU-minutes."]}}